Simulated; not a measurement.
{"formula": "ZrPdAs", "space_group": "P-62m", "property": "phonon-limited electrical resistivity", "method": {"name": "An attempt at harmonic phonons and their coupling to the electrons by linear response in r²SCAN, without spin–orbit coupling, and then at the Boltzmann equation, whose result our own script scales to the converged plasma energy", "program": "dft", "known_error": "In our tests it gave 0.35 to 1.6 times the measured resistivities of 37 compounds, and typically 0.85 times."}, "notes": ["The DFT code relaxed the crystal again in r²SCAN, where its volume is the same. Linear response gave its harmonic phonons and their coupling to the electrons, on a mesh that stands for a supercell 12 Å wide. The electrons' smearing of 0.4 eV, with which the phonons were calculated, can hide a weak charge-density wave. For the sums over the Fermi surface, the phonons and their coupling were interpolated onto a much denser mesh."], "caution": "Some of these results are doubtful; see the notes after them.", "structure": {"cell": {"a": 6.73, "c": 3.965}, "sites": [["Zr", "3f", 0.405, 0, 0], ["Pd", "3g", 0.738, 0, 0.5], ["As", "1a", 0, 0, 0], ["As", "2d", "1/3", "2/3", 0.5]], "relaxed_in": "r²SCAN", "starting_structure": "a calculated one from the Materials Cloud three-dimensional crystals database, as copied in the data set Massive Atomic Diversity"}, "values": {"resistivity_300K_microohm_cm": null}, "ground_state": {"method": "r²SCAN", "program": "dft", "energy_above_hull_meV_per_atom": 56, "magnetic_order": "ferromagnetic", "kind_of_order_is_decided_in_this_method": false}, "notes_on_the_results": {"notes": ["No value is given. The ground state has moments, which a run in PBEsol didn't keep, and this calculation is of the crystal without them.", "The run's numbers follow all the same. They may be far off.", "By the Boltzmann equation, phonons give a perfect crystal 183 μΩ cm at 300 K, as the inverse of its mean conductivity. It is 225 in the plane of a and b, and 134 along c.", "Carriers, in r²SCAN: a plasma energy of 2.73 eV, 0.84 states per eV per atom at the Fermi level, and a root mean square speed of 0.24 × 10⁶ m/s. The plasma energy is a root mean square over directions. It is 2.47 in the plane of a and b, and 3.18 along c. The density of states is averaged over much less than 0.1 eV, and a mean over that range differs from it.", "Scattering: λ = 1.41, and λ_tr = 1.32 with each collision counted by how much it turns the current. Half of λ_tr comes from phonons under 11.6 meV. The lifetime, by Drude's formula, is 3.59 fs.", "In μΩ cm, the resistivity is 1207 λ_tr over the square of the plasma energy in eV, times 0.97 for how fully 300 K excites the phonons, and times 0.88 for the rest: the current favours the states that scatter least, and the bands change within kT of the Fermi level. With only the temperature and the phonons' excitation changed, as in Ziman's formula, it rises by 0.350% per K at 300 K, and falls to 34.5 μΩ cm at 77 K, where that formula errs high. Half of the resistivity at 77 K comes from phonons under 10.5 meV.", "The mean free path, weighted by the current, is 1.18 nm. That is so short that a real crystal's resistivity would begin to saturate, below this value. A square wire 8 nm wide along c, the best of three directions at right angles, would have 146 μΩ cm, if its walls scatter every electron diffusely. Wires in other directions may differ: in our two tests on cubic metals, they gave up to 7% more in NiAl, and about twice as much in ReO₃.", "By Drude's formula, the resistivity is scaled from the plasma energy on the Fermi surface's mesh to the converged one. The mean free path isn't scaled, and its change with the mesh isn't given. With an eighth of the points on the mesh for the Fermi surface, the resistivity comes out within 1%, and the wire's differs by 1%. The density of states on the mesh for the Fermi surface is 4% above the converged one, so λ is probably about as much too high. The figure that is given for the states at the Fermi level is the converged one, and not the mesh's. The phonons' own mesh wasn't refined. At q = (0, 0, 0.5) and q = (0.5, 0, 0.5) in the reciprocal axes of the cell that is given, where a distortion would double the primitive cell, the phonons are merely interpolated, so an instability there could be missed.", "Its λ is over 1.3, and one so large is often overstated. In our test, three compounds with one got about two to four times the λ that measurements give. The resistivity rises with λ. The Fermi level lies on a narrow peak, where the density of states is 29% above its mean over about 0.2 eV either way. The smeared phonons don't feel that peak, and scattering would wash it out, so λ may be too high. Spin fluctuations are left out, and if they are strong here they would add to the resistivity.", "The remaining notes are on the crystal's structure and ground state.", "Another structure of this formula, one built by analogy with a form of ZrNiAs, in space group Pnma, lies 22 meV per atom below the crystal.", "Another structure of this formula, a measured one (COD 1526314) in space group Pmmn, lies 19 meV per atom below the crystal.", "The magnetic order is undecided, since the lowest states are too close to rank with confidence. DFT often gives a metal weak moments that the real one lacks, so this one's may not be real."]}, "run_times": {"this_property": ["r²SCAN single point, 2 runs (9 atoms): 8 s (96 k-points) and 29 s (832 k-points) on 4 vCPUs (Intel Xeon).", "r²SCAN relaxation (9 atoms, 360 k-points, 4 steps): 23 s on 4 vCPUs (Intel Xeon).", "r²SCAN DFPT electron–phonon coupling with its ground state, Boltzmann resistivity and Eliashberg equations (9 atoms, 324 k-points, 12-point q-mesh, 6,144-point fine k- and q-mesh): 7.8 min on 60 vCPUs (Intel Xeon).", "Together these used 7.9 vCPU-hours."]}}